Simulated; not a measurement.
{"formula": "CuAl6(PO4)4(OH)8·4H2O", "space_group": "P-1", "property": "band gap", "method": {"name": "HSE06, without phonons or spin–orbit coupling", "program": "dft", "known_error": "In our tests on nine magnetic oxides of copper, HSE06's gap was always wider than the measured one, by 1.4 eV on average."}, "notes": ["The least direct gap is taken within one spin.", "Excitations within a partly filled d shell can absorb light far below this gap.", "Coordinates of k are in the reciprocal axes of the conventional cell.", "The remaining notes are on the crystal's structure and ground state.", "r²SCAN can choose the wrong magnetic order, or give one to a crystal that really has none."], "caution": "The crystal's structure or ground state is in some doubt; see the notes after the results.", "values": {"band_gap_eV": 4.19, "gap_type": "indirect, but nearly direct", "valence_top_at": "zone-boundary point k = (0.5, 0.5, 0.5)", "conduction_bottom_at": "zone-boundary point k = (0.5, 0, 0)", "least_direct_gap_eV": 4.2, "least_direct_gap_at": "zone-boundary point k = (0.5, 0, 0.5)", "sizes_of_the_largest_moments_within_atomic_spheres_μB": {"Cu": 0.75}}, "structure": {"cell": {"a": 7.402, "b": 7.626, "c": 9.889, "alpha": 68.33, "beta": 69.67, "gamma": 65.17}, "sites": [["Cu", "1a", 0, 0, 0], ["Al", "2i", 0.2449, 0.5018, 0.2429], ["Al", "2i", 0.244, 0.8154, 0.7261], ["Al", "2i", 0.2866, 0.1748, 0.7516], ["H", "2i", 0.0132, 0.6577, 0.0832], ["H", "2i", 0.1298, 0.9347, 0.2602], ["H", "2i", 0.1747, 0.1642, 0.5438], ["H", "2i", 0.146, 0.1523, 0.1785], ["H", "2i", 0.3455, 0.8149, 0.9506], ["H", "2i", 0.3505, 0.8831, 0.4072], ["H", "2i", 0.4056, 0.084, 0.3317], ["H", "2i", 0.4298, 0.3006, 0.429], ["P", "2i", 0.1598, 0.6127, 0.5406], ["P", "2i", 0.3497, 0.3853, 0.9435], ["O", "2i", 0.012, 0.7207, 0.153], ["O", "2i", 0.062, 0.0689, 0.2027], ["O", "2i", 0.0657, 0.3649, 0.3869], ["O", "2i", 0.1983, 0.6561, 0.3703], ["O", "2i", 0.2148, 0.5896, 0.8664], ["O", "2i", 0.2141, 0.7716, 0.5651], ["O", "2i", 0.2348, 0.0752, 0.6279], ["O", "2i", 0.2645, 0.9142, 0.8769], ["O", "2i", 0.2713, 0.3558, 0.1137], ["O", "2i", 0.2993, 0.4027, 0.6045], ["O", "2i", 0.3293, 0.2202, 0.9045], ["O", "2i", 0.4238, 0.6322, 0.0982], ["O", "2i", 0.4251, 0.9567, 0.3155], ["O", "2i", 0.4648, 0.2918, 0.3268]], "relaxed_in": "r²SCAN", "starting_structure": "a measured one from the Crystallography Open Database"}, "ground_state": {"method": "r²SCAN", "program": "dft", "energy_above_hull_meV_per_atom": 0, "band_gap_eV": 1.97, "magnetic_order": "ferromagnetic", "kind_of_order_is_decided_in_this_method": false}, "notes_on_the_results": {"notes": ["Both edges belong to the minority spin.", "The remaining notes are on the crystal's structure and ground state.", "Learned potentials relaxed some other structures of this formula and put them higher, and DFT didn't calculate them, so one may still be lower.", "The magnetic order is undecided, since the lowest states are too close to rank with confidence. The spins lie 7.4 Å or more apart and hardly couple, so they would be paramagnetic at all but the lowest temperatures."]}, "run_times": {"this_property": ["HSE06 single point with band energies (55 atoms, 18 k-points, bands at 7 k-points, spin-polarised): 87 s on 16 vCPUs (AMD EPYC)."]}}